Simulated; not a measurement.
{"formula": "Ba5Si8O21", "space_group": "C2/c", "property": "elastic stiffness", "method": {"name": "r²SCAN, from the stresses under small strains with the atoms relaxed, at 0 K", "program": "dft", "known_error": "In our tests of r²SCAN on semiconductors and insulators without moments, the bulk modulus was typically 6% from the measured one (167 crystals), and the shear modulus 4%, mostly too high (57)."}, "notes": ["The remaining notes are on the crystal's structure and ground state.", "The gap in r²SCAN is typically 20 to 30% too narrow, by our tests."], "caution": "Some of these results are doubtful; see the notes after them.", "values": {"bulk_modulus_GPa": null, "shear_modulus_GPa": null, "young_modulus_GPa": null, "poisson_ratio": null, "elastically_stable": null, "elastic_constants_GPa": null, "density_g_per_cm3": 3.88}, "measured": ["Measured on Ba5Si8O21 (C2/c): density 3.93 g/cm³ (Eu-doped)."], "structure": {"cell": {"a": 32.902, "b": 4.706, "c": 13.919, "beta": 98.02}, "sites": [["Ba", "4a", 0, 0, 0], ["Ba", "8f", 0.1119, 0.4835, 0.4445], ["Ba", "8f", 0.2181, 0.02, 0.8836], ["Si", "8f", 0.0494, 0.0774, 0.777], ["Si", "8f", 0.0714, 0.4271, 0.1608], ["Si", "8f", 0.1651, 0.4393, 0.209], ["Si", "8f", 0.193, 0.0592, 0.6012], ["O", "4e", 0, 0.9452, 0.25], ["O", "8f", 0.0435, 0.5032, 0.0624], ["O", "8f", 0.0627, 0.4083, 0.7598], ["O", "8f", 0.0649, 0.0086, 0.3859], ["O", "8f", 0.0676, 0.0921, 0.1896], ["O", "8f", 0.1194, 0.4802, 0.1466], ["O", "8f", 0.1599, -0.0234, 0.0062], ["O", "8f", 0.1677, 0.5139, 0.3204], ["O", "8f", 0.18, 0.1109, 0.1971], ["O", "8f", 0.1957, 0.3882, 0.6458], ["O", "8f", 0.2388, -0.0089, 0.581]], "relaxed_in": "r²SCAN", "starting_structure": "a measured one from the Crystallography Open Database"}, "ground_state": {"method": "r²SCAN", "program": "dft", "energy_above_hull_meV_per_atom": 4, "magnetic_order": "none"}, "notes_on_the_results": {"notes": ["A strain of about 1% moves atoms by up to 0.38 Å, too far for the stresses to be taken as linear in it, so there are no reliable elastic constants. The crystal is very soft along that motion, or unstable. Atoms of the site O1, counting that element's sites in the structure's order, move furthest, one of them roughly along c, under the strain ε₅ = −1.5%, ε₆ = +1.5% (x along a and y in the plane of a and b).", "A linear fit to the stresses all the same gives, in GPa, C₁₁ = 92.8, C₁₂ = 30.6, C₁₃ = 50.0, C₂₂ = 98.5, C₂₃ = 29.7, C₃₃ = 113, C₄₄ = 35.7, C₅₅ = 35.6, C₆₆ = 24.6, C₁₅ = 5.7, C₂₅ = 1.4, C₃₅ = −0.7, C₄₆ = −5.7 (atoms relaxed under strains of about 1%, x along a and y in the plane of a and b). Hill's mean of those gives a bulk modulus of 57.8 GPa and a shear modulus of 31.2 GPa. These numbers may be far off, and don't count as results."]}, "run_times": {"this_property": ["r²SCAN relaxation in a fixed cell for the elastic constants, 8 runs (68 atoms, 24 k-points): from 70 s to 2.0 min (both of those: 8 steps) on 16 vCPUs (AMD EPYC), summing to 13 min."]}}